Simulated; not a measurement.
{"material": "amorphous Si₅₉H₂₉C₁₂ at 2.250 g/cm³", "family": "covalent amorphous films", "design": {"base": "Si", "second": "C", "second_percent": 12, "third": "H", "third_percent": 29, "fourth": null, "fourth_percent": 0, "packing": 101}, "nominal_atomic_percent": {"C": 12.0, "H": 29.0, "Si": 59.0}, "method": "One cell of this glass, which learned potentials quenched from the melt and DFT then relaxed. One cell's values scatter about the glass's. Springs hindered gas molecules from forming while it was hot, and where there is Si they also hinder any O from bonding to C or H. The density is an input. So fast a quench leaves far more dangling bonds than a real film has, and the composition may really crystallise or unmix. VASP then calculated the cells in r²SCAN+rVV10 at one k-point, without spin. A cell counts as relaxed if no force is over 0.15 eV/Å. A learned potential proposes how the ions follow a strain or a field, and directions in which it slides are pinned. That can leave one cell's modulus a fifth too high. The moduli are Voigt's averages, an upper bound. Neighbours are counted within 0.4 Å of the sum of their covalent radii but not across four-membered rings, and their means are over the atoms other than hydrogen. The mean bond length averages each kind of bond's median, and leaves out bonds to hydrogen. The formation energy is from the elements' crystals and molecules, whose runs had their own cutoff and k-meshes, with no correction. The electrons' responses are plain r²SCAN's. The spectrum is of independent electrons on a finer mesh, with the empty bands raised by HSE06's shift. The index is at 633 nm, from ε∞ in a finite field, with that spectrum's dispersion. A defect's absorption can pull a cell's index below √ε∞.", "check_against_measurements": {"summary": "Against measurements on deposited films, at their measured densities, this method's mean error, and its root-mean-square error in a change, were: Young's modulus 15% high and 31% (9 cases, and 4 with no value); index 31% high and 76% (10 cases, and 7 with no value); dielectric constant κ 4% low and 23% (13 cases, and 1 with no value). Over amorphous materials of all sorts, they were 1% high and 2% for 50 bond lengths, and 1% high and 13% for 53 coordination numbers. The index did no better than predicting no change. No formation energy or thermal conductivity was compared.", "properties": {"Young's modulus": {"bar": "missed, with an error in a change of 31%, against a bar of 22% and 143% for predicting no change", "least_change_taken_as_resolved": "37%"}, "dielectric constant κ": {"bar": "missed, with an error in a change of 23%, against a bar of 15% and 40% for predicting no change", "least_change_taken_as_resolved": "27%"}, "mean bond length": {"bar": "missed, with an error in a change of 2.7% among films, against a bar of 2% and 22% for predicting no change", "least_change_taken_as_resolved": "4%"}, "mean coordination number": {"bar": "missed, with an error in a change of 13% (15% among films), against a bar of 10% and 69% for predicting no change", "least_change_taken_as_resolved": "17%"}}, "failed": {"refractive index": "an error in a change of 76%, against a bar of 3.5% and 18% for predicting no change"}}, "caution": "Some of these results are doubtful; see the notes after them.", "atoms_in_the_cell": {"C": 15, "H": 36, "Si": 73}, "density_g_per_cm3": 2.25, "youngs_modulus_gpa": 93.906, "mean_coordination": 4.023, "mean_bond_length_angstrom": 2.228, "formation_energy_ev_per_atom": 0.185, "pressure_gpa": 5.649, "bulk_modulus_gpa": 76.621, "shear_modulus_gpa": 36.236, "hse06_gap_between_levels_at_gamma_ev": 0.658, "failures": ["It gave no response to a field. Its ε∞ was very uneven or far too large, as a level in the gap can make it, and is left out."], "structure_from_the_learned_potential": {"cubic_cell_side_angstrom": 11.871, "positions_angstrom": {"C": [[7.735, 11.41, 4.352], [8.082, 1.84, 7.742], [7.707, 4.66, 8.32], [9.178, 1.635, 10.014], [7.86, 11.652, 2.851], [10.689, 5.939, 6.161], [10.284, 2.883, 5.925], [9.941, 5.212, 1.564], [8.532, 2.405, 8.999], [7.176, 1.96, 0.447], [8.511, 2.339, 1.115], [6.136, 0.803, 9.849], [10.318, 4.35, 2.766], [8.058, 3.726, 9.44], [8.922, 4.265, 10.585]], "H": [[11.835, 6.802, 4.29], [11.155, 4.946, 8.869], [10.548, 3.14, 6.95], [7.065, 3.511, 9.902], [8.693, 0.99, 7.432], [9.433, 3.483, 5.609], [8.571, 4.953, 7.73], [11.1, 4.786, 3.385], [8.592, 10.842, 4.722], [7.997, 2.55, 6.927], [10.392, 5.222, 6.921], [9.303, 1.875, 3.704], [10.707, 3.376, 2.46], [9.294, 6.448, 9.118], [10.651, 0.314, 5.155], [7.116, 5.454, 2.202], [11.134, 3.07, 5.274], [9.468, 4.174, 3.422], [9.746, 4.85, 10.176], [10.36, 4.775, 0.655], [7.332, 2.641, 4.533], [7.237, 5.55, 8.727], [6.979, 4.202, 7.65], [8.22, 5.904, 3.698], [8.865, 5.25, 1.42], [10.226, 11.379, 8.605], [8.417, 3.274, 1.675], [1.425, 0.082, 4.009], [8.354, 4.955, 11.21], [7.749, 0.487, 4.899], [6.91, 0.252, 2.536], [10.76, 5.399, 5.226], [7.75, 6.875, 0.364], [10.029, 1.833, 5.878], [5.661, 1.743, 10.171], [0.245, 3.216, 10.156]], "Si": [[1.557, 4.499, 0.387], [5.122, 9.621, 8.812], [7.561, 7.586, 7.543], [4.102, 11.389, 4.373], [1.362, 8.926, 2.674], [10.657, 0.555, 9.578], [4.696, 4.301, 10.243], [0.392, 9.612, 10.92], [3.435, 3.154, 11.807], [11.402, 7.485, 11.292], [10.92, 11.321, 11.576], [3.161, 8.504, 8.86], [4.196, 1.886, 7.79], [5.967, 4.532, 2.304], [6.698, 8.142, 9.619], [4.48, 1.645, 3.327], [10.651, 6.945, 1.523], [3.094, 0.77, 6.074], [4.589, 8.042, 2.916], [2.385, 7.173, 5.655], [10.106, 9.47, 6.436], [9.4, 7.287, 6.1], [5.71, 6.899, 6.386], [11.267, 10.046, 3.139], [4.819, 11.15, 0.549], [8.691, 10.747, 11.644], [0.587, 6.805, 2.952], [3.94, 4.245, 7.889], [7.622, 0.775, 10.929], [6.191, 10.802, 7.144], [6.182, 8.168, 4.533], [0.743, 1.266, 8.395], [2.104, 2.891, 5.444], [11.462, 8.483, 7.964], [0.714, 5.282, 8.61], [3.06, 7.705, 11.009], [6.177, 10.484, 4.906], [2.062, 5.02, 2.585], [1.333, 6.17, 10.709], [1.24, 11.45, 6.898], [5.577, 1.302, 1.28], [3.684, 6.718, 7.506], [1.288, 9.839, 8.688], [9.629, 2.762, 11.488], [4.759, 11.429, 10.144], [2.628, 11.5, 1.024], [8.281, 7.318, 4.135], [2.314, 2.733, 3.148], [9.138, 1.12, 2.448], [5.888, 3.412, 0.23], [7.92, 10.065, 1.815], [2.854, 0.79, 9.383], [1.601, 3.37, 7.675], [11.43, 10.932, 5.29], [5.184, 4.689, 5.847], [0.155, 2.772, 11.588], [10.005, 7.665, 9.56], [3.079, 5.037, 4.918], [2.083, 9.323, 0.532], [9.486, 8.599, 2.65], [4.136, 5.911, 2.074], [0.413, 6.702, 6.803], [8.204, 9.876, 7.616], [11.148, 0.134, 1.88], [8.548, 9.408, 9.831], [1.37, 0.692, 2.64], [4.593, 6.148, 11.668], [6.452, 7.435, 11.763], [5.829, 9.193, 1.311], [3.016, 9.168, 4.227], [2.057, 1.344, 11.466], [5.983, 3.202, 4.243], [6.334, 1.027, 8.026]]}}, "structure_relaxed_by_dft": {"cubic_cell_side_angstrom": 11.871, "positions_angstrom": {"C": [[7.793, 11.386, 4.376], [8.095, 1.797, 7.741], [7.627, 4.591, 8.322], [9.205, 1.62, 10.005], [7.913, 11.677, 2.882], [10.707, 5.954, 6.123], [10.188, 2.93, 5.89], [9.945, 5.255, 1.529], [8.501, 2.357, 9.016], [7.246, 1.95, 0.465], [8.572, 2.329, 1.134], [6.16, 0.769, 9.859], [10.321, 4.393, 2.735], [7.968, 3.661, 9.458], [8.831, 4.243, 10.587]], "H": [[11.738, 7.082, 4.301], [11.092, 5.006, 8.888], [10.496, 3.151, 6.915], [6.973, 3.42, 9.914], [8.711, 0.946, 7.434], [9.328, 3.546, 5.622], [8.511, 4.887, 7.751], [11.108, 4.838, 3.352], [8.649, 10.799, 4.733], [8.0, 2.519, 6.933], [10.383, 5.229, 6.874], [9.32, 1.913, 3.741], [10.716, 3.417, 2.429], [9.319, 6.437, 9.083], [10.718, 0.376, 5.211], [7.143, 5.286, 2.272], [11.018, 3.139, 5.215], [9.466, 4.219, 3.391], [9.619, 4.874, 10.164], [10.382, 4.826, 0.619], [7.36, 2.65, 4.602], [7.153, 5.483, 8.735], [6.906, 4.137, 7.637], [8.21, 5.943, 3.575], [8.864, 5.283, 1.378], [10.307, 11.295, 8.693], [8.454, 3.273, 1.68], [1.522, 0.123, 4.031], [8.233, 4.887, 11.241], [7.819, 0.45, 4.958], [6.97, 0.304, 2.586], [10.792, 5.431, 5.175], [7.796, 6.924, 0.425], [9.929, 1.88, 5.817], [5.681, 1.709, 10.19], [0.28, 3.261, 10.116]], "Si": [[1.396, 4.565, 0.461], [5.143, 9.58, 8.814], [7.574, 7.56, 7.511], [4.136, 11.315, 4.506], [1.344, 9.009, 2.645], [10.698, 0.549, 9.602], [4.549, 4.196, 10.415], [0.421, 9.641, 10.919], [3.286, 3.218, 0.326], [11.405, 7.522, 11.264], [10.982, 11.359, 11.641], [3.176, 8.466, 8.902], [4.242, 1.99, 7.8], [5.927, 4.434, 2.322], [6.723, 8.099, 9.62], [4.575, 1.451, 3.318], [10.645, 7.005, 1.501], [3.098, 0.84, 6.097], [4.609, 8.034, 2.906], [2.398, 7.183, 5.671], [10.128, 9.487, 6.44], [9.414, 7.302, 6.059], [5.752, 6.787, 6.345], [11.268, 10.109, 3.164], [4.806, 11.14, 0.524], [8.744, 10.751, 11.643], [0.54, 6.931, 2.986], [3.781, 4.266, 7.807], [7.645, 0.773, 10.938], [6.219, 10.775, 7.16], [6.184, 8.135, 4.54], [0.779, 1.275, 8.422], [2.002, 2.871, 5.247], [11.485, 8.479, 7.961], [0.673, 5.252, 8.62], [3.106, 7.645, 11.044], [6.24, 10.435, 4.933], [1.992, 5.154, 2.618], [1.317, 6.169, 10.707], [1.278, 11.454, 6.94], [5.623, 1.25, 1.258], [3.731, 6.712, 7.52], [1.307, 9.815, 8.693], [9.638, 2.778, 11.486], [4.757, 11.404, 10.118], [2.611, 11.466, 0.982], [8.294, 7.328, 4.089], [2.63, 2.706, 2.772], [9.188, 1.146, 2.486], [5.872, 3.302, 0.257], [7.915, 10.114, 1.809], [2.921, 0.876, 9.398], [1.476, 3.371, 7.524], [11.461, 10.966, 5.323], [5.039, 4.64, 5.703], [0.158, 2.79, 11.549], [10.011, 7.658, 9.536], [2.936, 5.035, 4.816], [2.123, 9.29, 0.507], [9.492, 8.656, 2.625], [4.146, 5.906, 2.104], [0.432, 6.699, 6.808], [8.232, 9.863, 7.646], [11.228, 0.215, 1.934], [8.558, 9.391, 9.852], [1.492, 0.714, 2.648], [4.659, 6.109, 11.721], [6.49, 7.435, 11.777], [5.824, 9.209, 1.296], [3.005, 9.139, 4.205], [2.108, 1.391, 11.474], [5.97, 3.081, 4.264], [6.333, 1.024, 8.034]]}}, "notes_on_the_results": {"known_limit": "A later test found that the cells of amorphous Si₅₉H₂₉C₁₂ at 2.250 g/cm³ (a packing of 101) have partly unmixed. On average, Si is 94% of the atoms in a cell's richer half and 36% in the other, where a random mix would give about 66% and 52%. The means over the cells may therefore depend on their size, and needn't be a uniform film's. "}, "run_times": ["melt and quenches on learned NEPs in LAMMPS, and an anneal on PET-MAD-S 1.6, 6 runs (124 to 125 atoms): 3,287 to 14,198 s each on 4 vCPUs (AMD EPYC, Intel Xeon).", "r²SCAN+rVV10 relaxation in VASP, 6 runs (124 to 125 atoms): 429 to 1,448 s each on 16 vCPUs (AMD EPYC, Intel Xeon).", "r²SCAN response to a field in VASP, 2 runs (124 atoms): 2,141 to 2,572 s each on 16 vCPUs (AMD EPYC).", "r²SCAN+rVV10 force constants in VASP, 2 runs (124 atoms): 1,005 to 1,072 s each on 16 vCPUs (AMD EPYC).", "r²SCAN+rVV10 elastic constants in VASP, 6 runs (124 to 125 atoms): 807 to 1,740 s each on 16 vCPUs (AMD EPYC, Intel Xeon).", "HSE06 levels in VASP, 4 runs (124 to 125 atoms): 91 to 143 s each on 16 vCPUs (AMD EPYC).", "r²SCAN optical spectrum in VASP, 4 runs (124 to 125 atoms): 410 to 721 s each on 16 vCPUs (AMD EPYC, Intel Xeon).", "r²SCAN response to a field in VASP, with no result, 2 runs: 84 to 93 s each on 16 vCPUs (AMD EPYC, Intel Xeon)."]}